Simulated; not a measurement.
{"series": "Ions by the loss of OH2 from In(OH2)X3, in the gas", "what_changes": "the ligand X", "about": "These values are gathered from the members' own records, and the series may have further members that aren't given here. A pair of members is compared in the methods that have both. The methods disagree on it if two put it in opposite orders, each by more than any stated margin, and it's otherwise too close to tell if one is within that margin. Signs are counted likewise. A percentage is null where the mean size is within the margin. Agreement between methods doesn't show that they're right.", "quantities": [{"quantity": "the threshold at 0 K of dissociative ionisation, in eV", "methods_and_checks": ["A threshold is the least energy that an electron has to bring for the parts at rest, with no barrier or resonance calculated, and a negative one means that the step gives out energy. Single points in PySCF, in a triple-zeta basis with diffuse functions (quadruple zeta for CCSD(T)), on ωB97X-D3(BJ) structures, with a shared spin–orbit shift and, unless the value is vertical, zero-point energy. A member may never have been made. Each ion has the lowest form that any start reached. Other isomers weren't searched for, and may lie lower. The check that follows covers only the members that are marked as within it. On 16 measured thresholds of dissociative ionisation (of halomethanes, three hydrides and three carbonyls), ωB97M-V is off by a mean of 0.25 eV (2.1%), which passes the limit of 3% that was set beforehand, as do its trends."], "members": [{"member": "e⁻ + InH3(OH2) → InH3⁺ (as loosely held pieces) + H2O + 2 e⁻ (X = H)", "note": "InH3⁺ has 1 stretched or broken In–H bond (2.45 Å). Without the long bond, its pieces are InH2 (Hirshfeld charge +0.85) and H (Hirshfeld charge +0.15). So this value isn't comparable with an intact ion's.", "ωB97M-V": 10.08, "PBE0-D3(BJ)": 9.87, "r²SCAN-D4": 9.96, "B2GP-PLYP-D3(BJ)": 9.9, "CCSD(T)": 10.04}, {"member": "e⁻ + InMe3(OH2) → InMe3⁺ + H2O + 2 e⁻ (X = Me)", "ωB97M-V": 8.46, "PBE0-D3(BJ)": 8.26, "r²SCAN-D4": 8.2, "B2GP-PLYP-D3(BJ)": 8.33, "CCSD(T)": 8.48}, {"member": "e⁻ + InCl3(OH2) → InCl3⁺ + H2O + 2 e⁻ (X = Cl)", "ωB97M-V": 11.82, "PBE0-D3(BJ)": 11.59, "r²SCAN-D4": 11.6, "B2GP-PLYP-D3(BJ)": 11.79, "CCSD(T)": 11.91}], "agreement": {"margin": 0.05, "all methods": {"on_each_member's_sign": {"agree": 3, "disagree": 0}, "on_each_pair's_order": {"agree": 3, "disagree": 0}}, "PBE0-D3(BJ) against ωB97M-V": {"on_each_member's_sign": {"agree": 3, "disagree": 0}, "on_each_pair's_order": {"agree": 3, "disagree": 0}, "mean_difference": -0.213, "mean_absolute_difference_as_percent_of_the_mean_size": 2.1, "mean_absolute_difference_in_changes_between_members_as_percent_of_their_mean_size": 0.9}, "r²SCAN-D4 against ωB97M-V": {"on_each_member's_sign": {"agree": 3, "disagree": 0}, "on_each_pair's_order": {"agree": 3, "disagree": 0}, "mean_difference": -0.2, "mean_absolute_difference_as_percent_of_the_mean_size": 2.0, "mean_absolute_difference_in_changes_between_members_as_percent_of_their_mean_size": 4.2}, "B2GP-PLYP-D3(BJ) against ωB97M-V": {"on_each_member's_sign": {"agree": 3, "disagree": 0}, "on_each_pair's_order": {"agree": 3, "disagree": 0}, "mean_difference": -0.113, "mean_absolute_difference_as_percent_of_the_mean_size": 1.1, "mean_absolute_difference_in_changes_between_members_as_percent_of_their_mean_size": 4.5}, "CCSD(T) against ωB97M-V": {"on_each_member's_sign": {"agree": 3, "disagree": 0}, "on_each_pair's_order": {"agree": 3, "disagree": 0}, "mean_difference": 0.0233, "mean_absolute_difference_as_percent_of_the_mean_size": 0.5, "mean_absolute_difference_in_changes_between_members_as_percent_of_their_mean_size": 3.9}}}, {"quantity": "the threshold at 0 K of dissociative attachment, with the electron on what remains, in eV", "methods_and_checks": ["A threshold is the least energy that an electron has to bring for the parts at rest, with no barrier or resonance calculated, and a negative one means that the step gives out energy. Single points in PySCF, in a triple-zeta basis with diffuse functions (quadruple zeta for CCSD(T)), on ωB97X-D3(BJ) structures, with a shared spin–orbit shift and, unless the value is vertical, zero-point energy. A member may never have been made. Each ion has the lowest form that any start reached. Other isomers weren't searched for, and may lie lower. Thresholds of attachment aren't checked against measurements."], "members": [{"member": "e⁻ + InH3(OH2) → InH3⁻ + H2O (X = H)", "ωB97M-V": -0.08, "PBE0-D3(BJ)": -0.17, "r²SCAN-D4": -0.21, "B2GP-PLYP-D3(BJ)": -0.05, "CCSD(T)": -0.13}, {"member": "e⁻ + InMe3(OH2) → InMe3⁻ + H2O (X = Me)", "ωB97M-V": 0.19, "PBE0-D3(BJ)": 0.12, "r²SCAN-D4": 0.08, "B2GP-PLYP-D3(BJ)": 0.18, "CCSD(T)": 0.12}, {"member": "e⁻ + InCl3(OH2) → InCl3⁻ + H2O (X = Cl)", "ωB97M-V": -1.61, "PBE0-D3(BJ)": -1.68, "r²SCAN-D4": -1.71, "B2GP-PLYP-D3(BJ)": -1.64, "CCSD(T)": -1.61}], "agreement": {"margin": 0.05, "all methods": {"on_each_member's_sign": {"agree": 2, "disagree": 0, "too_close_to_tell": 1}, "on_each_pair's_order": {"agree": 3, "disagree": 0}}, "PBE0-D3(BJ) against ωB97M-V": {"on_each_member's_sign": {"agree": 3, "disagree": 0}, "on_each_pair's_order": {"agree": 3, "disagree": 0}, "mean_difference": -0.0767, "mean_absolute_difference_as_percent_of_the_mean_size": 12.2, "mean_absolute_difference_in_changes_between_members_as_percent_of_their_mean_size": 1.1}, "r²SCAN-D4 against ωB97M-V": {"on_each_member's_sign": {"agree": 3, "disagree": 0}, "on_each_pair's_order": {"agree": 3, "disagree": 0}, "mean_difference": -0.113, "mean_absolute_difference_as_percent_of_the_mean_size": 18.1, "mean_absolute_difference_in_changes_between_members_as_percent_of_their_mean_size": 1.7}, "B2GP-PLYP-D3(BJ) against ωB97M-V": {"on_each_member's_sign": {"agree": 2, "disagree": 0, "too_close_to_tell": 1}, "on_each_pair's_order": {"agree": 3, "disagree": 0}, "mean_difference": -0.00333, "mean_absolute_difference_as_percent_of_the_mean_size": 3.7, "mean_absolute_difference_in_changes_between_members_as_percent_of_their_mean_size": 3.3}, "CCSD(T) against ωB97M-V": {"on_each_member's_sign": {"agree": 3, "disagree": 0}, "on_each_pair's_order": {"agree": 3, "disagree": 0}, "mean_difference": -0.04, "mean_absolute_difference_as_percent_of_the_mean_size": 6.4, "mean_absolute_difference_in_changes_between_members_as_percent_of_their_mean_size": 3.9}}}]}